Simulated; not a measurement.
{"formula": "Zr10Ge6C", "space_group": "P-31m", "property": "electric field gradients and quadrupole couplings", "method": {"name": "r²SCAN", "program": "dft", "known_error": "In our tests on 74 crystals, 83 quadrupole couplings of various elements lay typically 10% from the measured ones, and within 25% four times in five, though small ones can be far off."}, "notes": ["The gradients are for atoms at rest. Vzz is the tensor's principal value of largest size. A coupling is the size of eQVzz/h, for the isotope's tabulated quadrupole moment Q (Stone, IAEA, INDC(NDS)-0833, 2021). A site's number counts its element's sites in the structure's order."], "caution": "Some of these results are doubtful; see the notes after them.", "structure": {"cell": {"a": 8.046, "c": 5.661}, "sites": [["Zr", "2c", "1/3", "2/3", 0], ["Zr", "2d", "1/3", "2/3", 0.5], ["Zr", "6k", 0.2398, 0, 0.24], ["Ge", "6k", 0.396, 0, 0.7478], ["C", "1a", 0, 0, 0]], "relaxed_in": "r²SCAN", "starting_structure": "a guess, made by putting other elements into another crystal's structure, and relaxing or resizing it with learned potentials"}, "values": {"sites": {"Zr1": {"Vzz_1e21_V_per_m2": 1.19, "asymmetry": 0.0, "isotope": "91Zr", "quadrupole_coupling_size_MHz": 5.06, "highest_NQR_line_MHz": 1.52}, "Zr2": {"Vzz_1e21_V_per_m2": null}, "Zr3": {"Vzz_1e21_V_per_m2": 5.77, "asymmetry": 0.27, "isotope": "91Zr", "quadrupole_coupling_size_MHz": 24.6, "highest_NQR_line_MHz": 7.26}, "Ge": {"Vzz_1e21_V_per_m2": 8.67, "asymmetry": 0.7, "Vzz_axis": "along c", "isotope": "73Ge", "quadrupole_coupling_size_MHz": 41.1, "highest_NQR_line_MHz": 6.57}, "C": {"Vzz_1e21_V_per_m2": -0.29, "asymmetry": 0.0}}}, "ground_state": {"method": "r²SCAN", "program": "dft", "energy_above_hull_meV_per_atom": 0, "magnetic_order": "none"}, "notes_on_the_results": {"notes": ["In 10²¹ V/m², Vzz comes out as +0.56 (asymmetry 0.00) at Zr2. That isn't given as a value, since it changes much with the k-points.", "By Löwdin's projections, Ge's p orbital along the axis of Vzz holds 1.00 electrons, and the two across it 1.11 each on average. These counts move charge from anions to cations, so they compare only between sites with like neighbours, and to about 0.03 electron. In our tests an imbalance of under 0.2 electron followed the gradient poorly.", "At Zr1, Zr3 and C, a coarser mesh of k-points may change the gradient by up to a quarter, or by 0.04 × 10²¹ V/m² where it is small."]}, "run_times": {"this_property": ["r²SCAN single point with electric field gradients, 2 runs (17 atoms): 9 s (324 k-points) and 18 s (704 k-points) on 16 vCPUs (AMD EPYC).", "r²SCAN single point (17 atoms, 324 k-points): 15 s on 16 vCPUs (AMD EPYC).", "Together these used 11 vCPU-minutes."]}}